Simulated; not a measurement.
{"formula": "Ca3UO6", "space_group": "R-3", "property": "lattice thermal conductivity", "of": {"temperature_K": 300}, "method": {"name": "the phonons' Boltzmann equation with three-phonon, four-phonon and isotope scattering, and wave-like tunnelling between branches, on forces from r²SCAN", "program": "The DFT code, phono3py 4.13 and FourPhonon 1.3, with our own scripts for the force constants", "known_error": "In our test of r²SCAN near 300 K on 44 crystals that are bonded in three dimensions, it lay typically 13% above single crystals' measured values and 50% above polycrystals', and one in ten was off by a factor of 2."}, "notes": ["The crystal is taken as perfectly ordered, and any mixing of its elements on one kind of site, as in a solid solution, would usually lower the conductivity, and greatly if their masses differ widely.", "The conductivity is a mean over directions, for the perfect lattice as it is at 0 K, whether or not that survives to this temperature.", "The force constants were fitted to the forces in 70 randomly displaced supercells, with Born charges found by perturbation theory with r²SCAN.", "The strongest bonds set the cubic forces' share, which says little of a loosely held atom.", "The carriers' medians are weighted by the heat that each mode carries, and that of the free path needn't be the product of the other two. These medians follow whichever modes still carry the heat, so more scattering can raise them.", "Branches are counted from the lowest at each wavevector.", "The phonons' mesh has 375 wavevectors, and a listed mode's share of the heat is that of all its equivalent wavevectors together. The modes nearest Γ also stand for the longer waves that the mesh misses, so their shares, and those of the lowest frequencies, depend on the mesh.", "Tunnelling between branches is in the conductivity, and is left out of the shares of the heat and of the medians.", "An element's sites are numbered in the order in which the structure lists them.", "Wavevectors q are in the reciprocal axes of the conventional cell.", "The vibrations are calculated without spin–orbit coupling, which can shift them with such heavy atoms.", "The remaining notes are on the crystal's structure and ground state.", "Where empty 5f levels set the gap, that in r²SCAN can be far narrower than a hybrid functional's, and we haven't tested it against measurement.", "With spin–orbit coupling a gap in r²SCAN is usually too narrow, so it needn't be nearer the real one than the gap without."], "structure": {"cell": {"a": 9.623, "c": 11.394}, "sites": [["Ca", "18f", 0.0385, 0.2673, 0.2109], ["U", "3a", 0, 0, 0], ["U", "3b", 0, 0, 0.5], ["O", "18f", 0.0261, 0.181, 0.8862], ["O", "18f", 0.0296, 0.1994, 0.4057]], "relaxed_in": "r²SCAN", "starting_structure": "a calculated one from the Materials Project"}, "values": {"conductivity_W_per_m_K": 6.2, "conductivity_by_axis_W_per_m_K": {"a": 6.3, "b": 6.3, "c": 6.0}, "isotopically_pure_conductivity_W_per_m_K": 6.2, "conductivity_in_100_nm_grains_W_per_m_K": 3.9, "conductivity_by_axis_within_one_100_nm_grain_W_per_m_K": {"a": 4.0, "b": 4.0, "c": 3.6}, "frequency_below_which_heat_is_carried_in_100_nm_grains_cm-1": {"50%": 69, "90%": 246}, "percent_of_heat_by_the_lowest_three_branches_in_100_nm_grains": 65, "lattice_thermal_diffusivity_mm2_per_s": 2.8, "isochoric_heat_capacity_MJ_per_m3_K": 2.21, "heat_carriers": {"median_free_path_nm": 56, "median_speed_km_per_s": 2.7, "median_lifetime_ps": 19, "percent_of_heat_capacity_that_carries_half_the_heat": 0.77}, "frequency_below_which_heat_is_carried_cm-1": {"50%": 55, "90%": 172}, "percent_of_heat_by_frequency_cm-1": {"0 to 50": 44, "50 to 100": 38, "100 to 150": 6, "150 to 200": 4, "200 to 250": 2, "250 to 300": 1, "over 300": 5}, "percent_of_heat_by_branch": {"1": 26, "2": 31, "3": 21, "4": 3, "5": 4, "6": 2, "7 to 60": 14}, "modes_that_carry_the_most_heat": [{"branch": 3, "at": "q = (1/5, 0, 0)", "equivalent_wavevectors": 6, "frequency_cm-1": 46, "speed_km_per_s": 5.5, "lifetime_ps": 27, "percent_of_heat": 5.9}, {"branch": 2, "at": "q = (1/5, 0, 0)", "equivalent_wavevectors": 6, "frequency_cm-1": 26, "speed_km_per_s": 3.3, "lifetime_ps": 62, "percent_of_heat": 4.9}, {"branch": 1, "at": "q = (1/5, 0, 0)", "equivalent_wavevectors": 6, "frequency_cm-1": 22, "speed_km_per_s": 2.7, "lifetime_ps": 64, "percent_of_heat": 3.5}, {"branch": 3, "at": "q = (0, 1/5, 1/5)", "equivalent_wavevectors": 6, "frequency_cm-1": 55, "speed_km_per_s": 5.3, "lifetime_ps": 21, "percent_of_heat": 3.5}, {"branch": 2, "at": "q = (1/5, 0, 1/5)", "equivalent_wavevectors": 6, "frequency_cm-1": 31, "speed_km_per_s": 3.1, "lifetime_ps": 47, "percent_of_heat": 2.8}, {"branch": 1, "at": "q = (0, 0, 1/5)", "equivalent_wavevectors": 2, "frequency_cm-1": 17, "speed_km_per_s": 2.8, "lifetime_ps": 190, "percent_of_heat": 2.7}, {"branch": 2, "at": "q = (0, 0, 1/5)", "equivalent_wavevectors": 2, "frequency_cm-1": 17, "speed_km_per_s": 2.8, "lifetime_ps": 190, "percent_of_heat": 2.7}, {"branch": 3, "at": "q = (1/5, 0, 1/5)", "equivalent_wavevectors": 6, "frequency_cm-1": 55, "speed_km_per_s": 5.3, "lifetime_ps": 16, "percent_of_heat": 2.6}], "heat_capacity_weighted_anharmonic_linewidth_percent_of_frequency": 1.6, "cubic_forces_at_classical_thermal_displacements_percent_of_harmonic": 14, "four_phonon_percent_of_heat_carrying_phonons_scattering": 3, "tunnelling_percent_of_conductivity": 7}, "ground_state": {"method": "r²SCAN", "program": "dft", "energy_above_hull_meV_per_atom": 0, "magnetic_order": "none"}, "notes_on_the_results": {"notes": ["The conductivity would be 3% higher without four-phonon scattering, and unchanged in the relaxation-time approximation.", "Our own correction for the longest sound waves, which phono3py's mesh samples poorly, gives 14% of the conductivity.", "The grains' walls are taken to scatter every phonon. The conductivity in grains includes 0.42 W/(m K) of tunnelling, which was calculated again with the walls' scattering added to the modes' widths. The values by axis within one grain include tunnelling.", "Tunnelling isn't calculated again for the mean values without four-phonon scattering and with one isotope of each element, but is held at 0.42 W/(m K).", "By the fitted force constants, the lowest optical mode at Γ is 96 cm⁻¹, moving the atoms mostly along c, with 76% of its kinetic energy on U (41% on U2 and 34% on U1), 13% on O and 11% on Ca; and the lowest mode of the waves that double the cell, at q = (1/2, 0, 1/2), is 62 cm⁻¹, with 59% of its kinetic energy on U (59% on U2), 23% on Ca and 17% on O (15% on O2). A mode can be low because its atoms are heavy, so these shares needn't show which atom is held most loosely.", "A separate calculation of its harmonic spectrum, by frozen waves, found no imaginary mode at its own wavevectors."]}, "run_times": {"this_property": ["Drawing of randomly displaced supercells: 2 s on 4 vCPUs (Intel Xeon).", "r²SCAN single point, 62 runs: from 11 s (100 atoms, 2 k-points) to 37 s (100 atoms, 2×2×2 k-mesh) on 16 vCPUs (AMD EPYC), summing to 18 min.", "r²SCAN single point, 12 runs (60 atoms, 4 k-points): 25 to 28 s each on 4 vCPUs (AMD EPYC), summing to 5.3 min.", "r²SCAN DFPT permittivity and Born charges with their ground state (20 atoms, 54 k-points, 96-point k-mesh for the field's response in a reduced basis): 3.1 min on 16 vCPUs (AMD EPYC).", "phono3py and FourPhonon, phonon Boltzmann transport with three-phonon scattering and randomly sampled four-phonon processes, after a fit of force constants to given forces (20 atoms, 375 three-phonon q-points): 5.1 min on 16 vCPUs (Intel Xeon).", "Together these used 7.4 vCPU-hours."]}}